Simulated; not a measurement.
{"formula": "MoPt2GeSi2", "space_group": "Pmc2_1", "property": "Bader charges", "method": {"name": "r²SCAN, with Bader's analysis of the density", "program": "our DFT code", "known_error": "In our tests on over 100 crystals, our DFT code's and VASP's mean charges of an element differed by 0.01 e in the median, and by about 0.3 e at most, in perchlorates, where our DFT code's match a calculation with all the electrons."}, "notes": ["Sites are numbered by element in the order of the structure's list, and are given only where an element's atoms differ by 0.05 e or more.", "A Bader charge is not an oxidation state: in a salt it's usually smaller, and in an alloy it also counts how the atoms share the space.", "Our own script averages the atoms' charges, and gives any maximum of the density on a bond between two like atoms of a non-metal or metalloid to those atoms.", "Electrons between the atoms, as in an electride, count as an atom's unless the density has a maximum there.", "The values leave out spin–orbit coupling."], "structure": {"cell": {"a": 3.541, "b": 9.236, "c": 5.542}, "sites": [["Mo", "2a", 0, 0.1087, 0], ["Pt", "2a", 0, 0.2216, 0.4933], ["Pt", "2b", 0.5, 0.4731, 0.4954], ["Ge", "2b", 0.5, 0.0657, 0.6732], ["Si", "2a", 0, 0.3735, 0.8434], ["Si", "2b", 0.5, 0.28, 0.1835]], "relaxed_in": "r²SCAN", "starting_structure": "a calculated one from the Open Quantum Materials Database"}, "values": {"mean_charges_e": {"Mo": 0.46, "Pt": -1.12, "Ge": 0.04, "Si": 0.87}, "charges_of_unlike_sites_e": {"Pt1": -1.08, "Pt2": -1.15, "Si1": 1.05, "Si2": 0.68}, "mean_basin_volumes_Å3": {"Mo": 14.7, "Pt": 19.6, "Ge": 14.3, "Si": 11.2}}, "ground_state": {"method": "r²SCAN", "program": "our DFT code", "energy_above_hull_meV_per_atom": 5, "magnetic_order": "none"}, "run_times": {"this_property": ["Our DFT code, r²SCAN single point with Bader charges (12 atoms, 504 k-points): 27 s on 16 vCPUs (Intel Xeon)."]}}